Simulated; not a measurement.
{"formula": "Nb", "space_group": "Im-3m", "property": "the elastic constants, and the bulk, shear and Young's moduli", "method": {"name": "small strains, starting from the crystal as relaxed in r²SCAN+D4", "program": "our DFT code", "run_in": "r²SCAN+D4", "as_run": ["Our DFT code strained the relaxed crystal, in r²SCAN+D4."], "in_general": "The cell is strained slightly along each independent direction, its atoms are relaxed, and the elastic constants are read from the stresses, in the ground state's own method and magnetic order. The moduli are Hill's means for a dense polycrystal at 0 K. They say how a perfect crystal gives at first, and nothing of when it yields or breaks. Our DFT code, VASP or ABINIT gives the forces and stresses, and our own scripts fit the constants to them. Outside our DFT code they also relax the atoms, and they correct VASP's stress for its cutoff."}, "notes": ["Our DFT code strained the relaxed crystal, in r²SCAN+D4."], "caution": "Some of these results are doubtful; see the notes after them.", "structure": {"cell": {"a": 3.297}, "sites": [["Nb", "2a", 0, 0, 0]], "relaxed_in": "r²SCAN+D4", "starting_structure": "a measured one from the Crystallography Open Database"}, "values": {"bulk_modulus_in_GPa": 178, "shear_modulus_in_GPa": 24, "Young's_modulus_in_GPa": 70}, "notes_on_the_results": {"notes": ["Elastic constants in GPa (atoms relaxed under strains of about 2%): C₁₁ = 256, C₁₂ = 139, C₄₄ = 12.4.", "A polycrystal, by Hill's mean: bulk modulus 178 GPa, shear modulus 24.5 GPa, Young's modulus 70.2 GPa, Poisson's ratio 0.43. The crystal is so anisotropic that the mean is only a rough guide, since Reuss's and Voigt's bounds put the shear modulus between 18.1 and 30.8 GPa.", "A scan of these strained cells with the program dftd4 found no sharp step in D4."]}, "run_times": {"this_calculation": ["Our DFT code, r²SCAN+D4 relaxation in a fixed cell for the elastic constants, 2 runs (1 atom, 29×29×29 k-mesh, 1 step): 5 s each on 16 vCPUs (AMD EPYC).", "Our DFT code, r²SCAN+D4 relaxation in a fixed cell for the elastic constants (1 atom, 29×29×29 k-mesh, 1 step): 6 s on 4 vCPUs (Intel Xeon).", "dftd4, D4 dispersion coefficients under strain (1 atom): 1 s on 4 vCPUs (AMD EPYC).", "Together these used 3.1 vCPU-minutes."]}}